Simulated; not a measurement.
{"material": "amorphous Ge₃₃As₁₇Te₅₀", "family": "infrared chalcogenide glasses", "design": {"base": "Te", "second": "As", "second_percent": 17, "third": "Ge", "third_percent": 33, "fourth": null, "fourth_percent": 0}, "nominal_atomic_percent": {"As": 17.0, "Ge": 33.0, "Te": 50.0}, "method": "One cell of this glass, which learned potentials quenched from the melt and DFT then relaxed. One cell's values scatter about the glass's. The melts were cooled under a load, which was chosen to bring six trial glasses near their measured densities. So fast a quench leaves more disorder than a real glass has, and the composition may really crystallise or unmix. VASP then calculated the cells in r²SCAN+rVV10 at one k-point, without spin. A cell counts as relaxed if no force is over 0.15 eV/Å. A learned potential proposes how the ions follow a strain or a field, and directions in which it slides are pinned. That can leave one cell's modulus a fifth too high. The moduli are Voigt's averages, an upper bound. Neighbours are counted within 0.4 Å of the sum of their covalent radii but not across four-membered rings, and their means are over the atoms. The mean bond length averages each kind of bond's median. The formation energy is from the elements' crystals and molecules, whose runs had their own cutoff and k-meshes, with no correction. The electrons' responses are plain r²SCAN's. The spectrum is of independent electrons on a finer mesh, with the empty bands raised by HSE06's shift. Tauc's line is fitted where α is 100,000 to 400,000 per cm. The index is at 1550 nm, from that spectrum alone. The index leaves out the defects' absorption, below the Tauc gap or under 0.25 eV in r²SCAN. A nearly gapless cell's index can be a fifth from the others'.", "check_against_measurements": {"summary": "Against measurements on chalcogenide films and glasses, this method's mean error, and its root-mean-square error in a change, were: density 3% low and 4% (32 cases, and 1 with no value); Young's modulus 14% low and 20% (32 cases); index 7% high and 11% (18 cases); dielectric constant κ 4% high and 24% (8 cases, and 2 with no value); Tauc gap 22% low and 29% (27 cases). Over amorphous materials of all sorts, they were 1% high and 2% for 50 bond lengths, and 1% high and 13% for 53 coordination numbers. Between like materials the Tauc gap did no better than predicting no change. There were too few cases to judge dielectric constant κ. No formation energy or thermal conductivity was compared.", "properties": {"density": {"bar": "met", "least_change_taken_as_resolved": "10%"}, "Young's modulus": {"bar": "missed, with an error in a change of 20%, against a bar of 13% and 44% for predicting no change", "least_change_taken_as_resolved": "22%"}, "refractive index": {"bar": "missed, with an error in a change of 11%, against a bar of 3.5% and 22% for predicting no change", "least_change_taken_as_resolved": "13%"}, "mean bond length": {"bar": "missed, with an error in a change of 2.7% among films, against a bar of 2% and 22% for predicting no change", "least_change_taken_as_resolved": "4%"}, "mean coordination number": {"bar": "missed, with an error in a change of 13% (15% among films), against a bar of 10% and 69% for predicting no change", "least_change_taken_as_resolved": "17%"}}, "failed": {"Tauc gap, between like materials": "an error in a change of 29%, against a bar of 9% and 24% for predicting no change"}}, "atoms_in_the_cell": {"As": 16, "Ge": 32, "Te": 48}, "density_g_per_cm3": 5.267, "youngs_modulus_gpa": 27.305, "mean_coordination": 2.917, "mean_bond_length_angstrom": 2.643, "formation_energy_ev_per_atom": 0.073, "bulk_modulus_gpa": 19.019, "shear_modulus_gpa": 10.829, "failures": [], "structure_from_the_learned_potential": {"cubic_cell_side_angstrom": 14.395, "positions_angstrom": {"As": [[1.965, 12.926, 6.704], [3.758, 4.01, 4.274], [3.201, 0.608, 3.947], [9.462, 5.026, 10.371], [8.892, 1.498, 11.771], [9.021, 8.999, 10.152], [9.201, 5.897, 8.029], [5.912, 12.786, 12.918], [7.026, 10.712, 11.981], [12.999, 1.075, 5.194], [6.822, 5.271, 7.948], [3.713, 2.609, 0.586], [11.251, 8.521, 11.001], [1.715, 0.997, 7.039], [6.431, 0.092, 1.887], [1.969, 2.628, 3.286]], "Ge": [[3.803, 11.695, 13.365], [13.471, 13.086, 9.625], [0.575, 0.813, 12.696], [11.155, 9.989, 1.682], [6.417, 0.248, 4.379], [12.594, 5.92, 5.759], [8.92, 13.858, 10.38], [1.586, 8.534, 8.974], [2.258, 6.217, 5.953], [5.17, 2.285, 5.32], [3.388, 9.921, 5.788], [8.35, 7.045, 11.404], [9.421, 8.541, 7.714], [0.232, 9.587, 3.329], [8.092, 1.973, 0.364], [0.262, 7.955, 0.233], [5.533, 7.282, 7.186], [5.024, 3.947, 2.178], [11.441, 2.67, 4.004], [4.035, 0.406, 1.641], [2.708, 11.939, 11.217], [6.355, 11.234, 9.676], [6.453, 5.049, 13.478], [0.937, 0.442, 9.332], [11.279, 11.794, 5.136], [11.128, 1.629, 10.802], [11.853, 2.669, 14.065], [9.13, 11.951, 11.994], [6.867, 12.36, 0.732], [7.905, 12.339, 6.435], [1.625, 13.176, 4.302], [0.164, 2.975, 4.917]], "Te": [[14.171, 6.684, 9.687], [2.588, 10.918, 3.321], [8.883, 0.217, 5.192], [10.725, 1.381, 1.8], [4.126, 1.825, 7.663], [0.266, 11.246, 11.227], [0.082, 2.537, 0.398], [7.51, 3.42, 2.599], [12.934, 6.166, 13.836], [6.84, 9.635, 7.531], [6.763, 13.725, 8.967], [3.898, 10.505, 9.433], [0.596, 2.713, 10.651], [12.423, 8.589, 8.623], [8.971, 8.621, 4.297], [5.552, 2.567, 13.118], [8.767, 11.392, 3.97], [13.752, 13.916, 3.21], [0.938, 8.601, 6.272], [5.071, 6.211, 0.962], [3.371, 6.441, 8.485], [4.041, 9.287, 14.295], [5.817, 6.559, 11.428], [13.136, 4.648, 3.316], [6.269, 10.089, 1.734], [9.349, 12.829, 0.05], [10.471, 4.24, 6.055], [12.214, 0.22, 12.723], [1.914, 8.014, 12.633], [5.221, 12.657, 5.506], [9.0, 4.479, 13.736], [8.422, 8.237, 13.844], [10.428, 11.269, 7.645], [7.16, 3.98, 5.712], [0.22, 4.478, 7.068], [13.918, 12.1, 7.178], [10.623, 7.439, 0.925], [7.672, 3.103, 10.112], [11.501, 10.9, 12.054], [1.145, 4.892, 13.601], [4.792, 7.778, 4.724], [13.745, 10.37, 0.803], [12.347, 3.868, 10.497], [2.317, 13.266, 0.42], [1.357, 7.298, 2.509], [11.826, 9.127, 4.252], [10.798, 0.154, 8.686], [3.162, 0.057, 10.718]]}}, "structure_relaxed_by_dft": {"cubic_cell_side_angstrom": 14.489, "positions_angstrom": {"As": [[2.184, 12.97, 6.82], [3.725, 3.98, 4.26], [3.328, 0.626, 3.909], [9.461, 5.101, 10.057], [8.781, 1.592, 11.71], [9.033, 8.946, 10.394], [9.289, 6.006, 7.777], [5.953, 12.866, 12.988], [7.062, 10.8, 12.032], [13.118, 0.915, 5.213], [6.929, 5.351, 7.819], [3.662, 2.583, 0.494], [11.351, 8.529, 11.031], [1.93, 0.948, 7.204], [6.508, 0.137, 1.723], [1.849, 2.56, 3.446]], "Ge": [[3.811, 11.781, 13.388], [13.517, 13.324, 9.637], [0.454, 0.948, 12.784], [11.21, 10.159, 2.007], [6.595, 0.317, 4.223], [12.608, 5.661, 5.701], [8.925, 13.967, 10.361], [1.581, 8.336, 9.018], [2.234, 5.995, 6.097], [5.348, 2.366, 5.211], [3.353, 9.914, 5.897], [8.574, 6.915, 11.69], [9.373, 8.65, 7.942], [0.25, 9.83, 3.322], [8.056, 2.037, 0.102], [0.16, 8.142, 0.295], [5.496, 7.341, 7.36], [4.937, 3.926, 2.122], [12.073, 2.693, 3.821], [4.064, 0.395, 1.569], [2.669, 12.079, 11.236], [6.191, 11.278, 9.754], [6.378, 5.171, 13.512], [0.932, 0.562, 9.496], [11.49, 11.841, 5.411], [11.036, 1.733, 10.754], [11.754, 2.682, 14.12], [9.198, 12.046, 12.012], [6.991, 12.445, 0.683], [7.878, 12.471, 6.561], [1.836, 13.225, 4.366], [0.609, 2.362, 5.58]], "Te": [[14.151, 6.636, 9.747], [2.72, 10.93, 3.378], [9.045, 0.023, 5.029], [10.809, 1.43, 1.89], [4.302, 2.023, 7.626], [0.177, 11.697, 11.486], [14.37, 2.644, 0.428], [7.439, 3.32, 2.482], [12.916, 6.37, 13.954], [6.818, 9.762, 7.612], [6.645, 13.806, 9.095], [3.733, 10.418, 9.538], [0.494, 2.853, 10.775], [12.469, 8.717, 8.643], [9.374, 8.462, 4.917], [5.559, 2.609, 13.17], [9.008, 11.227, 4.294], [14.009, 13.775, 3.296], [0.991, 8.459, 6.298], [5.029, 6.243, 0.983], [3.387, 6.268, 8.627], [3.985, 9.289, 14.149], [5.963, 6.694, 11.451], [13.441, 4.814, 3.233], [6.603, 10.054, 1.616], [9.458, 12.989, 14.472], [10.788, 3.633, 5.874], [12.214, 0.323, 12.639], [1.774, 8.216, 12.711], [5.461, 12.72, 5.252], [8.936, 4.652, 13.737], [8.388, 8.678, 14.255], [10.662, 11.185, 7.935], [7.094, 4.428, 5.396], [0.131, 4.411, 7.22], [14.24, 12.186, 7.299], [10.489, 7.636, 1.25], [7.594, 3.2, 9.982], [11.505, 10.829, 12.271], [0.916, 5.026, 13.754], [4.829, 7.839, 4.874], [13.772, 10.575, 0.874], [12.096, 4.088, 10.452], [2.323, 13.344, 0.403], [1.307, 7.491, 2.558], [12.193, 9.221, 4.512], [10.658, 0.343, 8.586], [3.265, 0.042, 10.63]]}}, "run_times": ["melt and quench on a learned NEP in LAMMPS, and an anneal on PET-MAD-S 1.6, 6 runs (96 to 104 atoms): 1,111 to 1,250 s each on 4 vCPUs (AMD EPYC).", "r²SCAN+rVV10 relaxation in VASP, 6 runs (96 to 104 atoms): 507 to 2,726 s each on 16 vCPUs (AMD EPYC, Intel Xeon).", "r²SCAN response to a field in VASP, 4 runs (96 to 104 atoms): 1,159 to 2,293 s each on 16 vCPUs (Intel Xeon).", "r²SCAN+rVV10 force constants in VASP, 4 runs (96 to 104 atoms): 507 to 736 s each on 16 vCPUs (AMD EPYC, Intel Xeon).", "r²SCAN+rVV10 elastic constants in VASP, 6 runs (96 to 104 atoms): 776 to 1,518 s each on 16 vCPUs (AMD EPYC, Intel Xeon).", "HSE06 levels in VASP, 4 runs (96 to 104 atoms): 145 to 277 s each on 16 vCPUs (AMD EPYC, Intel Xeon).", "r²SCAN optical spectrum in VASP, 4 runs (96 to 104 atoms): 421 to 775 s each on 16 vCPUs (AMD EPYC)."]}